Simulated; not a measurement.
{"formula": "Sc6RuIr5", "space_group": "Cmmm", "property": "relaxed structure and formation energy", "method": {"name": "r²SCAN", "program": "our DFT code", "known_error": "On alloys and other crystals with few anions or none in our tests, it missed measured formation enthalpies by 0.05 eV per atom and volumes by 1.5% on average. Its competing phases and elements may have used any of our builds. Put on one zero, their energies agreed within 0.13 meV per atom in nine of ten, but about one magnetic run in fifty ended in another state."}, "notes": ["A learned potential took the relaxation's first steps, and DFT finished it. No distortion of lower symmetry was looked for, except any that an order of spins or orbitals brings, so the crystal may be unstable against one.", "The values with spin–orbit coupling rest on a further run, with no atom moved. All the others leave it out. In our tests on six compounds, our DFT code and VASP differed by 0.01 eV per atom on average in the coupling's effect on the formation energy.", "The hull is built from a list of measured and predicted phases of these elements, in the same method. Most of those were relaxed by a learned potential and then loosely by DFT, which in a few left the potential's cell as it was.", "In our tests the cohesive energies of 22 transition metals missed by 0.4 eV per atom on average, and a compound carries its elements' errors in proportion.", "The states at the Fermi level are averaged over about 0.1 eV.", "A label such as Sc1 counts that element's sites, in the structure's order.", "The formation energy is relative to hcp Sc (ferromagnetic in r²SCAN, unlike the real metal; the moments lower that metal by about 40 meV per Sc atom), hcp Ru and fcc Ir.", "Our list of phases has no other structure of this formula, so none was compared."], "structure": {"cell": {"a": 4.536, "b": 13.605, "c": 6.408}, "sites": [["Sc", "4k", 0, 0, 0.2476], ["Sc", "8n", 0, 0.3344, 0.2484], ["Ru", "2b", 0.5, 0, 0], ["Ir", "2c", 0.5, 0, 0.5], ["Ir", "4i", 0, 0.1667, 0], ["Ir", "4j", 0, 0.167, 0.5]], "relaxed_in": "r²SCAN", "before_relaxation": {"source": "a calculated one from the Alexandria database", "space_group": "Cmmm", "cell": {"a": 4.576, "b": 13.735, "c": 6.39}, "sites": [["Sc", "4k", 0, 0, 0.2478], ["Sc", "8n", 0, 0.3345, 0.2485], ["Ru", "2b", 0.5, 0, 0], ["Ir", "2c", 0.5, 0, 0.5], ["Ir", "4i", 0, 0.1667, 0], ["Ir", "4j", 0, 0.1671, 0.5]]}}, "values": {"formation_energy_eV_per_atom": -1.063, "energy_above_hull_meV_per_atom": 0, "cohesive_energy_eV_per_atom": 6.57, "band_gap_eV": 0.0, "states_at_fermi_level_per_eV_per_atom": 0.22, "unenhanced_sommerfeld_coefficient_mJ_per_K2_per_mol_of_atoms": 0.51, "density_g_per_cm3": 11.18, "volume_Å3_per_atom": 16.48, "magnetic_order": "none", "formation_energy_with_spin_orbit_eV_per_atom": -1.047, "band_gap_with_spin_orbit_eV": 0.0, "states_at_fermi_level_with_spin_orbit_per_eV_per_atom": 0.21, "dimensions_of_bonding": 3, "is_polar": false, "nearest_neighbours_Å": {"Sc–Ru": 2.76, "Sc–Ir": 2.77}, "neighbours": {"Sc1": "6 Ir (2 at 2.77 and 4 at 2.79 Å), 2 Ru at 2.77 Å and 6 Sc (1 at 3.17, 4 at 3.20 and 1 at 3.24 Å)", "Sc2": "1 Ru at 2.76 Å, 7 Ir (3 at 2.77, 3 at 2.78 and 1 at 2.79 Å) and 6 Sc at 3.18 to 3.23 Å", "Ru": "8 Sc (4 at 2.76 and 4 at 2.77 Å) and 6 Ir (2 at 3.20 and 4 at 3.21 Å)", "Ir1": "8 Sc (4 at 2.77 and 4 at 2.79 Å), 2 Ru at 3.20 Å and 4 Ir at 3.21 Å", "Ir2": "8 Sc (6 at 2.77 and 2 at 2.78 Å), 4 Ir (2 at 3.20 and 2 at 3.21 Å) and 2 Ru at 3.21 Å", "Ir3": "8 Sc (4 at 2.78 and 4 at 2.79 Å) and 6 Ir (4 at 3.20 and 2 at 3.21 Å)"}, "lowest_mixture_of_other_formulas": [{"formula": "Sc4RuIr3", "space_group": "I4/mmm", "share_of_atoms": 0.667, "formation_energy_eV_per_atom": -1.023, "structure_is_from": "Alexandria"}, {"formula": "ScIr", "space_group": "Pm-3m", "share_of_atoms": 0.333, "formation_energy_eV_per_atom": -1.122, "structure_is_from": "the Materials Project"}], "energy_above_that_mixture_meV_per_atom": -7}, "notes_on_the_results": {"notes": ["The relaxed crystal is itself among the listed phases, one from Alexandria.", "No lower state came from starting with parallel spins."]}, "run_times": {"relaxation_and_ground_state": ["The learned potential PET-MAD, first guess at the structure, which DFT may not use (12 atoms): 13 s on 4 vCPUs (AMD EPYC).", "Our DFT code, r²SCAN single point, 5 runs (12 atoms): from 15 s (160 k-points, light settings) to 31 s (432 k-points) on 4 vCPUs (AMD EPYC), summing to 1.9 min.", "Our DFT code, r²SCAN relaxation, 2 runs (12 atoms): 13 s (192 k-points, 6 steps) and 21 s (432 k-points, 5 steps) on 16 vCPUs (AMD EPYC).", "Our DFT code, r²SCAN single point with band energies (12 atoms, 216 k-points, bands at 214 k-points): 15 s on 16 vCPUs (AMD EPYC).", "Our DFT code, r²SCAN single point with density of states (12 atoms, 135 k-points, 1,080-point k-mesh for the density of states): 11 s on 16 vCPUs (AMD EPYC).", "Our DFT code, r²SCAN+SOC single point with density of states (12 atoms, 135 k-points, 1,080-point k-mesh for the density of states): 41 s on 16 vCPUs (AMD EPYC).", "Together these used 35 vCPU-minutes."]}}